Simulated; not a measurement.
{"formula": "AgBiCr2O8", "space_group": "I-4", "property": "elastic stiffness", "method": {"name": "r²SCAN, from the stresses under small strains with the atoms relaxed, at 0 K", "program": "dft", "known_error": "In our tests of r²SCAN on semiconductors and insulators without moments, the bulk modulus was typically 6% from the measured one (167 crystals), and the shear modulus 4%, mostly too high (57)."}, "notes": ["The values leave out spin–orbit coupling.", "The remaining notes are on the crystal's structure and ground state.", "The gap in r²SCAN is typically 20 to 30% too narrow, by our tests.", "With spin–orbit coupling a gap in r²SCAN is usually too narrow, so it needn't be nearer the real one than the gap without."], "caution": "Some of these results are doubtful; see the notes after them.", "values": {"bulk_modulus_GPa": null, "shear_modulus_GPa": null, "young_modulus_GPa": null, "poisson_ratio": null, "elastically_stable": null, "elastic_constants_GPa": null, "density_g_per_cm3": 6.1}, "structure": {"cell": {"a": 5.069, "c": 11.626}, "sites": [["Ag", "2a", 0, 0, 0], ["Bi", "2c", 0, 0.5, 0.25], ["Cr", "2b", 0, 0, 0.5], ["Cr", "2d", 0, 0.5, 0.75], ["O", "8g", 0.1232, 0.2398, 0.4201], ["O", "8g", 0.1295, 0.7435, 0.8259]], "relaxed_in": "r²SCAN", "starting_structure": "a measured one from the Crystallography Open Database"}, "ground_state": {"method": "r²SCAN", "program": "dft", "energy_above_hull_meV_per_atom": 0, "magnetic_order": "none"}, "notes_on_the_results": {"notes": ["A strain of about 1% moves atoms by up to 0.16 Å, too far for the stresses to be taken as linear in it, so there are no reliable elastic constants. The crystal is very soft along that motion, or unstable. Atoms of the site Bi move furthest, one of them roughly along c, under the strain ε₃ = +1%, ε₄ = +1.5%, ε₆ = +1.5% (x along a and y in the plane of a and b).", "A linear fit to the stresses all the same gives, in GPa, C₁₁ = 95.7, C₁₂ = 96.6, C₁₃ = 40.5, C₃₃ = 85.4, C₄₄ = 22.6, C₆₆ = 20.4, C₁₆ = 39.1 (atoms relaxed under strains of about 1%, x along a and y in the plane of a and b). By those the crystal would be mechanically unstable. These numbers may be far off, and don't count as results."]}, "run_times": {"this_property": ["r²SCAN relaxation in a fixed cell for the elastic constants, 4 runs (12 atoms, 128 k-points): from 27 s (8 steps) to 37 s (9 steps) on 16 vCPUs (AMD EPYC), summing to 2.1 min."]}}